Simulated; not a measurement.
{"formula": "Tl3UF8", "space_group": "I4/mmm", "property": "Bader charges", "method": {"name": "r²SCAN+U (U = 1 eV on uranium), with Bader's analysis of the density", "program": "our DFT code", "known_error": "In our tests on over 100 crystals, our DFT code's and VASP's mean charges of an element differed by 0.01 e in the median, and by about 0.3 e at most, in perchlorates, where our DFT code's match a calculation with all the electrons."}, "notes": ["A Bader charge is not an oxidation state: in a salt it's usually smaller, and in an alloy it also counts how the atoms share the space.", "Our own script averages the atoms' charges, and gives any maximum of the density on a bond between two like atoms of a non-metal or metalloid to those atoms.", "The values leave out spin–orbit coupling.", "The remaining notes are on the crystal's structure and ground state.", "The ground state's moments on uranium are the spins alone, without the orbital moments that spin–orbit coupling brings. The real moments on uranium, and their order, may be quite different, or they may vanish.", "In our tests on UO₂, CeO₂ and CeF₃, the gap in r²SCAN+U was about 1 to 3 eV too narrow (against the measured gaps in Chen and Kaltsoyannis, J. Phys. Chem. C 126, 11426, 2022; Lukens et al., Chemical Science, 2023; and Itoh et al., Journal of Luminescence, 2009).", "With spin–orbit coupling a gap in r²SCAN+U is usually too narrow, so it needn't be nearer the real one than the gap without.", "r²SCAN+U can choose the wrong magnetic order, or give one to a crystal that really has none."], "caution": "The crystal's structure or ground state is in some doubt; see the notes after the results.", "values": {"mean_charges_e": {"Tl": 0.92, "U": 3.18, "F": -0.74}, "mean_basin_volumes_Å3": {"Tl": 29.6, "U": 14.6, "F": 15.0}}, "structure": {"cell": {"a": 6.148, "c": 12.18}, "sites": [["Tl", "2a", 0, 0, 0], ["Tl", "4d", 0, 0.5, 0.25], ["U", "2b", 0, 0, 0.5], ["F", "16m", 0.2069, 0.2069, 0.3953]], "relaxed_in": "r²SCAN+U (U = 1 eV on uranium)", "starting_structure": "a calculated one, made by putting other elements into a structure from the Materials Project or the Crystallography Open Database and relaxing it with the learned potential PET-OMat"}, "ground_state": {"method": "r²SCAN+U", "program": "our DFT code", "energy_above_hull_meV_per_atom": 4, "magnetic_order": "ferromagnetic", "kind_of_order_is_decided_in_this_method": false}, "notes_on_the_results": {"notes": ["The basins leave out 3% of the cell, where the density is under 0.001 electrons per bohr³.", "The remaining notes are on the crystal's structure and ground state.", "The magnetic order is undecided, since the lowest states are too close to rank with confidence.", "The gap depends on the order: in r²SCAN+U and on the same k-points, another state, with opposed spins and no net moment, has a gap that is 0.12 eV wider."]}, "run_times": {"this_property": ["Our DFT code, r²SCAN+U single point with Bader charges (12 atoms, 6×6×6 k-mesh, spin-polarised): 32 s on 16 vCPUs (Intel Xeon)."]}}